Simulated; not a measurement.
{"formula": "Sr2CrN3", "space_group": "P-1", "property": "Seebeck coefficient against doping and temperature", "of": {"carriers": "electrons"}, "method": {"name": "Boltzmann equation at a constant relaxation time, on r²SCAN's bands with spin–orbit coupling", "program": "The DFT code and BoltzTraP2 26.3.1", "known_error": "In our tests on 18 doped crystals with gaps under 1 eV in r²SCAN, it missed 76 measured coefficients by 24 μV/K in the median, and nine in ten by under 100."}, "notes": ["BoltzTraP2 interpolated the bands from 369 k-points that symmetry leaves distinct, and misses further points near the edges by about 1 meV.", "Each mass is that of one parabolic band with as many electrons and the same conductivity or Seebeck coefficient. Those are of the electrons alone, and count the undoped crystal's own among them.", "The values without an axis are for grains of all orientations side by side. In so low a symmetry the axes are the conductivity's principal ones, which are found anew at each doping and temperature.", "While one sign of carrier conducts, the coefficient depends on how the relaxation time changes with energy, and not on its length. The second set of values has scattering in proportion to the density of states, which in doped crystals missed measurements by more, nearly always falling short, and sometimes had the wrong sign.", "The highest power factor is sought among the dopings of 10¹⁷ to 10²¹ per cm³ that give the coefficient the carriers' own sign, and leave the Fermi level within 0.5 eV of the gap.", "Doping only moves the Fermi level in the static crystal's bands, which is crude at 10²¹ per cm³. Phonon drag and polarons are left out, and whether the crystal can be so doped or so heated isn't calculated."], "caution": "Some of these results are doubtful; see the notes after them.", "values": {"net_doping_per_cm3": [1e+18, 1e+19, 1e+20, 1e+21], "seebeck_coefficient_microvolt_per_K": {"300 K": [-628, -430, -236, -71], "600 K": [-699, -506, -308, -123], "900 K": [-434, -510, -347, -154]}, "seebeck_coefficient_with_scattering_by_density_of_states_microvolt_per_K": {"300 K": [-585, -388, -201, -45], "600 K": [-662, -466, -270, -82], "900 K": [-528, -489, -306, -112]}, "seebeck_coefficient_by_axis_microvolt_per_K": {"best conducting": {"300 K": [-629, -431, -236, -70], "600 K": [-700, -505, -308, -122], "900 K": [-516, -522, -346, -152]}, "second": {"300 K": [-625, -427, -233, -64], "600 K": [-688, -496, -299, -112], "900 K": [-309, -483, -336, -147]}, "third": {"300 K": [-628, -431, -241, -89], "600 K": [-712, -528, -332, -146], "900 K": [-308, -497, -372, -175]}}, "conductivity_over_relaxation_time_1e18_per_ohm_m_s": {"300 K": [0.018, 0.18, 1.8, 16], "600 K": [0.016, 0.16, 1.6, 14], "900 K": [0.061, 0.15, 1.3, 12]}, "conductivity_over_relaxation_time_by_axis_1e18_per_ohm_m_s": {"best conducting": {"300 K": [0.035, 0.35, 3.5, 31], "600 K": [0.031, 0.31, 3.1, 27], "900 K": [0.11, 0.29, 2.6, 23]}, "second": {"300 K": [0.013, 0.13, 1.3, 11], "600 K": [0.011, 0.11, 1.1, 9.4], "900 K": [0.046, 0.1, 0.9, 7.8]}, "third": {"300 K": [0.0055, 0.055, 0.53, 5.4], "600 K": [0.0055, 0.054, 0.54, 5.4], "900 K": [0.027, 0.06, 0.51, 4.9]}}, "undoped_seebeck_coefficient_microvolt_per_K": {"600 K": -494, "900 K": -391}, "undoped_seebeck_coefficient_with_scattering_by_density_of_states_microvolt_per_K": {"600 K": -749, "900 K": -522}, "undoped_seebeck_coefficient_by_axis_microvolt_per_K": {"best conducting": {"600 K": -645, "900 K": -491}, "second": {"600 K": -324, "900 K": -242}, "third": {"600 K": -206, "900 K": -258}}, "undoped_conductivity_over_relaxation_time_1e18_per_ohm_m_s": {"600 K": 0.0019, "900 K": 0.055}, "undoped_conductivity_over_relaxation_time_by_axis_1e18_per_ohm_m_s": {"best conducting": {"600 K": 0.0033, "900 K": 0.098}, "second": {"600 K": 0.0015, "900 K": 0.043}, "third": {"600 K": 0.00086, "900 K": 0.026}}, "undoped_carriers_of_each_sign_per_cm3": {"600 K": 9.2e+16, "900 K": 3.3e+18}, "fermi_level_above_the_conduction_band_bottom_eV": {"300 K": [-0.13, -0.07, 0.0, 0.12], "600 K": [-0.31, -0.19, -0.06, 0.1], "900 K": [-0.4, -0.32, -0.15, 0.06]}, "conductivity_mass_in_electron_masses": {"300 K": [1.6, 1.6, 1.6, 1.8], "600 K": [1.8, 1.8, 1.8, 2.0], "900 K": [2.1, 2.1, 2.1, 2.4]}, "seebeck_mass_in_electron_masses": {"300 K": [2.8, 2.8, 2.8, 2.4], "600 K": [2.6, 2.6, 2.5, 2.3], "900 K": [2.3, 2.3, 2.3, 2.1]}, "highest_power_factor_over_relaxation_time_1e10_W_per_m_K2_s": {"300 K": 11, "600 K": 23, "900 K": 29}, "doping_at_that_power_factor_per_cm3": {"300 K": 3e+20, "600 K": 5e+20, "900 K": 7e+20}, "seebeck_coefficient_at_that_power_factor_microvolt_per_K": {"300 K": -160, "600 K": -169, "900 K": -182}, "gap_of_these_bands_eV": 0.93}, "structure": {"cell": {"a": 5.716, "b": 5.952, "c": 6.644, "alpha": 72.94, "beta": 67.99, "gamma": 64.38}, "sites": [["Sr", "2i", 0.0839, 0.1851, 0.1699], ["Sr", "2i", 0.3416, 0.557, 0.3032], ["Cr", "2i", 0.3617, 0.0575, 0.6819], ["N", "2i", 0.1327, 0.3542, 0.7372], ["N", "2i", 0.3089, 0.9163, 0.4923], ["N", "2i", 0.4003, 0.8377, 0.909]], "relaxed_in": "r²SCAN", "starting_structure": "a measured one from the Crystallography Open Database"}, "ground_state": {"method": "r²SCAN", "program": "dft", "energy_above_hull_meV_per_atom": 0, "magnetic_order": "none"}, "notes_on_the_results": {"notes": ["The undoped crystal's own electrons and holes change the coefficient by 10 μV/K or more up to 10¹⁹ per cm³ at 900 K, and the second set's often at heavier doping and lower temperature too. Those values hang on the gap, and on giving electrons and holes the same relaxation time. r²SCAN usually makes a gap too narrow. HSE06 gives these bands a gap of 1.94 eV.", "The bands have a gap of 0.93 eV, against a gap of 0.93 eV without spin–orbit coupling.", "Within 0.3 eV of their bottom, the conduction bands have minima at a point near k = (0.06, −0.19, 0.17) (2 valleys). Here k is in the reciprocal axes of the conventional cell. Valleys with a barrier of under 15 meV between them count as one.", "The undoped values hang on the gap, and the coefficient above all on the assumption that electrons and holes have the same relaxation time. At 600 K they hold only for a perfect crystal, since a real one's defects can outnumber so few carriers. At 300 K the gap is too wide for the sums to give them.", "The remaining notes are on the crystal's structure and ground state.", "At its size, the gap in r²SCAN is typically 20 to 40% too narrow, by our tests, and can be under half the real one."]}, "run_times": {"this_property": ["r²SCAN+SOC single point with band energies, 2 runs (12 atoms, 100 k-points): 37 s (bands at 106 k-points) and 56 s (bands at 303 k-points) on 16 vCPUs (AMD EPYC).", "BoltzTraP2, band interpolation and Boltzmann transport (12 atoms, 7 bands, 369 irreducible k-points): 4 s on 4 vCPUs (Intel Xeon).", "BoltzTraP2, band interpolation and search for valleys (12 atoms, 7 bands, 369 irreducible k-points): 2 s on 4 vCPUs (Intel Xeon).", "Together these used 25 vCPU-minutes."]}}